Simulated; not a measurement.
{"formula": "BiWO4", "space_group": "Cmcm", "property": "Bader charges", "method": {"name": "r²SCAN+U (U = 3 eV on W), with Bader's analysis of the density", "program": "our DFT code", "known_error": "In our tests on over 100 crystals, our DFT code's and VASP's mean charges of an element differed by 0.01 e in the median, and by about 0.3 e at most, in perchlorates, where our DFT code's match a calculation with all the electrons."}, "notes": ["Sites are numbered by element in the order of the structure's list, and are given only where an element's atoms differ by 0.05 e or more.", "A Bader charge is not an oxidation state: in a salt it's usually smaller, and in an alloy it also counts how the atoms share the space.", "Our own script averages the atoms' charges, and gives any maximum of the density on a bond between two like atoms of a non-metal or metalloid to those atoms.", "Electrons between the atoms, as in an electride, count as an atom's unless the density has a maximum there.", "The values leave out spin–orbit coupling.", "The remaining notes are on the crystal's structure and ground state.", "The magnetic orders were compared without spin–orbit coupling, which is strong on W, and can change which is lowest.", "r²SCAN+U can choose the wrong magnetic order, or give one to a crystal that really has none.", "A U can give moments to a compound with one d electron that really has none, as it does the metal SrVO₃, and VO₂, whose ions really pair."], "caution": "The crystal's structure or ground state is in some doubt; see the notes after the results.", "values": {"mean_charges_e": {"Bi": 1.99, "W": 2.9, "O": -1.22}, "charges_of_unlike_sites_e": {"O1": -1.15, "O2": -1.21, "O3": -1.27}, "mean_basin_volumes_Å3": {"Bi": 19.4, "W": 9.7, "O": 13.3}}, "structure": {"cell": {"a": 3.875, "b": 15.218, "c": 5.591}, "sites": [["Bi", "4c", 0, 0.3079, 0.25], ["W", "4c", 0, 0.0838, 0.25], ["O", "4a", 0, 0, 0], ["O", "4c", 0, 0.5912, 0.25], ["O", "8f", 0, 0.1878, 0.0158]], "relaxed_in": "r²SCAN+U (U = 3 eV on W)", "starting_structure": "a calculated one from the Alexandria database"}, "ground_state": {"method": "r²SCAN+U", "program": "our DFT code", "energy_above_hull_meV_per_atom": 41, "magnetic_order": "ferromagnetic", "kind_of_order_is_decided_in_this_method": false}, "notes_on_the_results": {"notes": ["The remaining notes are on the crystal's structure and ground state.", "The magnetic order is undecided, since the lowest states are too close to rank with confidence.", "The crystal comes out as a metal with its U, which suits insulators: a U favours moments, and an order of charges or orbitals that would open a gap can be missed.", "Spin–orbit coupling takes the ground state's density of states at the Fermi level from 0.08 to 0.10 per eV per atom."]}, "run_times": {"this_property": ["Our DFT code, r²SCAN+U single point with Bader charges (12 atoms, 648 k-points, spin-polarised): 36 s on 16 vCPUs (AMD EPYC)."]}}